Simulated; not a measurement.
{"formula": "Sr8Bi4OF2", "space_group": "I4/mmm", "property": "electric field gradients and quadrupole couplings", "method": {"name": "r²SCAN+rVV10", "program": "dft", "known_error": "In our tests on 74 crystals, 83 quadrupole couplings of various elements lay typically 10% from the measured ones, and within 25% four times in five, though small ones can be far off."}, "notes": ["The gradients are for atoms at rest. Vzz is the tensor's principal value of largest size. A coupling is the size of eQVzz/h, for the isotope's tabulated quadrupole moment Q (Stone, IAEA, INDC(NDS)-0833, 2021, and for Bi arXiv:2503.19488). A site's number counts its element's sites in the structure's order. The gradients are calculated with harder PAW data than usual, which can change the gradients at elements other than Bi by about a tenth.", "Spin–orbit coupling is left out, which can move the gradients at and beside Bi. In our tests it moved some heavy elements' by next to nothing, and Bi's in Bi₂Se₃ by over half.", "The remaining notes are on the crystal's structure and ground state.", "Without spin–orbit coupling, the gap in r²SCAN+rVV10 of a compound of Pb, Bi or Po can be far wider than the real one, as it is in PbTe and Bi₂Te₃.", "With spin–orbit coupling a gap in r²SCAN+rVV10 is usually too narrow, so it needn't be nearer the real one than the gap without."], "values": {"sites": {"Sr1": {"Vzz_1e21_V_per_m2": -11.9, "asymmetry": 0.25, "isotope": "87Sr", "quadrupole_coupling_size_MHz": 88.1, "highest_NQR_line_MHz": 14.6}, "Sr2": {"Vzz_1e21_V_per_m2": -2.53, "asymmetry": 0.0, "isotope": "87Sr", "quadrupole_coupling_size_MHz": 18.6, "highest_NQR_line_MHz": 3.11}, "Sr3": {"Vzz_1e21_V_per_m2": -0.04, "asymmetry": 0.0, "isotope": "87Sr", "quadrupole_coupling_size_MHz": 0.293, "highest_NQR_line_MHz": 0.049}, "Sr4": {"Vzz_1e21_V_per_m2": -3.71, "asymmetry": 0.0, "isotope": "87Sr", "quadrupole_coupling_size_MHz": 27.3, "highest_NQR_line_MHz": 4.55}, "Bi1": {"Vzz_1e21_V_per_m2": -7.87, "asymmetry": 0.0, "Vzz_axis": "along c (along its bonds to F and Sr)", "isotope": "209Bi", "quadrupole_coupling_size_MHz": 80.3, "highest_NQR_line_MHz": 13.4}, "Bi2": {"Vzz_1e21_V_per_m2": -6.08, "asymmetry": 0.0, "Vzz_axis": "along c (towards a neighbouring Sr)", "isotope": "209Bi", "quadrupole_coupling_size_MHz": 62.1, "highest_NQR_line_MHz": 10.3}, "O": {"Vzz_1e21_V_per_m2": 4.54, "asymmetry": 0.0, "isotope": "17O", "quadrupole_coupling_size_MHz": 2.81, "highest_NQR_line_MHz": 0.843}, "F": {"Vzz_1e21_V_per_m2": -2.74, "asymmetry": 0.0}}}, "structure": {"cell": {"a": 4.954, "c": 36.17}, "sites": [["Sr", "4c", 0, 0.5, 0], ["Sr", "4d", 0, 0.5, 0.25], ["Sr", "4e", 0, 0, 0.0823], ["Sr", "4e", 0, 0, 0.34], ["Bi", "4e", 0, 0, 0.1778], ["Bi", "4e", 0, 0, 0.4328], ["O", "2a", 0, 0, 0], ["F", "4e", 0, 0, 0.2711]], "relaxed_in": "r²SCAN+rVV10", "starting_structure": "a calculated one, made by putting other elements into a structure from the Materials Project or the Crystallography Open Database and relaxing it with the learned potential PET-OMat"}, "ground_state": {"method": "r²SCAN+rVV10", "program": "dft", "energy_above_hull_meV_per_atom": 18, "magnetic_order": "none"}, "notes_on_the_results": {"notes": ["By Löwdin's projections, Bi1's p orbital along the axis of Vzz holds 1.36 electrons, and the two across it 1.34 each on average; Bi2's p orbital along the axis of Vzz holds 1.34 electrons, and the two across it 1.33 each on average. These counts move charge from anions to cations, so they compare only between sites with like neighbours, and to about 0.03 electron. In our tests an imbalance of under 0.2 electron followed the gradient poorly."]}, "run_times": {"this_property": ["r²SCAN+rVV10 single point with electric field gradients (15 atoms, 81 k-points, 800 eV cutoff): 97 s on 4 vCPUs (AMD EPYC).", "r²SCAN+rVV10 single point (15 atoms, 81 k-points): 35 s on 4 vCPUs (AMD EPYC).", "Together these used 8.8 vCPU-minutes."]}}